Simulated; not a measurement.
{"formula": "CaLaON", "space_group": "P4/mmm", "property": "relaxed structure and formation energy", "method": {"name": "r²SCAN", "program": "dft", "known_error": "On compounds other than oxides and halides in our tests, it missed measured formation enthalpies by 0.06 eV per atom and volumes by 1.6% on average. Its competing phases and elements may have used any of our builds. Put on one zero, their energies agreed within 0.13 meV per atom in nine of ten, but about one magnetic run in fifty ended in another state."}, "notes": ["A learned potential took the relaxation's first steps, and DFT finished it. No distortion of lower symmetry was looked for, except any that an order of spins or orbitals brings, so the crystal may be unstable against one.", "The hull is built from a list of measured and predicted phases of these elements, in the same method. Most of those were relaxed by a learned potential and then loosely by DFT, which in a few left the potential's cell as it was.", "Our list of phases has no other structure of this formula, so none was compared."], "caution": "Some of these results are doubtful; see the notes after them.", "structure": {"cell": {"a": 3.635, "c": 5.031}, "sites": [["Ca", "1a", 0, 0, 0], ["La", "1d", 0.5, 0.5, 0.5], ["O", "1c", 0.5, 0.5, 0], ["N", "1b", 0, 0, 0.5]], "relaxed_in": "r²SCAN", "before_relaxation": {"source": "a calculated one from the Open Quantum Materials Database", "space_group": "P4/mmm", "cell": {"a": 3.625, "c": 5.009}, "sites": [["Ca", "1a", 0, 0, 0], ["La", "1d", 0.5, 0.5, 0.5], ["O", "1c", 0.5, 0.5, 0], ["N", "1b", 0, 0, 0.5]]}}, "values": {"formation_energy_eV_per_atom": -2.304, "energy_above_hull_meV_per_atom": 71, "cohesive_energy_eV_per_atom": 5.72, "band_gap_eV": 0.44, "gap_is_direct": false, "least_direct_gap_eV": 0.7, "density_g_per_cm3": 5.22, "volume_Å3_per_atom": 16.62, "magnetic_order": "none", "dimensions_of_bonding": 3, "is_polar": false, "nearest_neighbours_Å": {"Ca–N": 2.52, "La–O": 2.52}, "neighbours": {"Ca": "2 N at 2.52 Å and 4 O at 2.57 Å [CaN₂O₄ octahedron]", "La": "2 O at 2.52 Å and 4 N at 2.57 Å [LaO₂N₄ octahedron]", "O": "2 La at 2.52 Å and 4 Ca at 2.57 Å", "N": "2 Ca at 2.52 Å and 4 La at 2.57 Å"}, "shortest_distances_of_other_pairs_Å": {"Ca–La": 3.6, "Ca–Ca": 3.64, "La–La": 3.64}, "lowest_mixture_of_other_formulas": [{"formula": "CaO", "space_group": "Fm-3m", "share_of_atoms": 0.5, "formation_energy_eV_per_atom": -3.219, "structure_is_from": "the Materials Project"}, {"formula": "LaN", "space_group": "I4mm", "share_of_atoms": 0.5, "formation_energy_eV_per_atom": -1.531, "structure_is_from": "our own calculations"}], "energy_above_that_mixture_meV_per_atom": 71}, "notes_on_the_results": {"notes": ["With a gap as narrow as this crystal's, r²SCAN can put the wrong valley lowest, as it does in Ge.", "Through its 4 O and 2 N, Ca shares edges with 4 Ca and 8 La, and corners with 6 Ca (Ca–N/O–Ca 180°). Through its 2 O and 4 N, La shares edges with 8 Ca and 4 La, and corners with 6 La (La–O/N–La 180°).", "The formation energy is relative to fcc Ca, double hcp La, O₂ molecules and N₂ molecules.", "The LaN in the mixture lies 12 meV per atom below a measured form, which is in space group Fm-3m (COD 1537959).", "No moments survive from a start with parallel spins.", "The band gap is indirect, from M to Γ. The least direct gap lies at M.", "In r²SCAN, a gap as narrow as this crystal's is often half the real one, or less."]}, "run_times": {"relaxation_and_ground_state": ["The learned potential PET-MAD, first guess at the structure, which DFT may not use (4 atoms): 11 s on 4 vCPUs (AMD EPYC).", "r²SCAN single point, 2 runs (4 atoms): 8 s (150 k-points, spin-polarised) and 8 s (576 k-points) on 4 vCPUs (AMD EPYC).", "r²SCAN relaxation (4 atoms, 256 k-points, 5 steps): 10 s on 4 vCPUs (AMD EPYC).", "r²SCAN single point with band energies, 2 runs (4 atoms, 360 k-points): 7 s (bands at 19 k-points) and 8 s (bands at 186 k-points) on 4 vCPUs (AMD EPYC).", "Together these used 3.5 vCPU-minutes."]}}